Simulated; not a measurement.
{"formula": "NiMnS4", "space_group": "Imma", "property": "altermagnetism and spin splitting", "method": {"name": "r²SCAN", "program": "dft", "known_error": "Its classing of a given order agreed with a second analysis for all 137 antiferromagnets in our tests, so it is as sure as the calculated order and structure."}, "notes": ["In the calculated order, spins are parallel out to 3.35 Å, and opposed in all of the Mn–Mn pairs at 5.82 Å and in 4/5 at 6.71 Å. The real crystal's pattern can be another.", "The remaining notes are on the crystal's structure and ground state.", "r²SCAN can give a metal moments that are too large, or that the real one lacks, and can choose the wrong order."], "caution": "The crystal's structure or ground state is in some doubt; see the notes after the results.", "values": {"is_altermagnet": false, "largest_spin_moment_within_a_sphere_μB": 2.94, "best_other_order_less_best_altermagnet_meV_per_magnetic_atom": -61}, "structure": {"cell": {"a": 6.705, "b": 6.755, "c": 9.471}, "sites": [["Ni", "4a", 0, 0, 0], ["Mn", "4c", 0.25, 0.25, 0.25], ["S", "8h", 0, 0.0106, 0.2408], ["S", "8i", 0.2257, 0.25, 0.0051]], "relaxed_in": "r²SCAN", "starting_structure": "a calculated one from the Alexandria database"}, "ground_state": {"method": "r²SCAN", "program": "dft", "energy_above_hull_meV_per_atom": 80, "magnetic_order": "antiferromagnetic"}, "notes_on_the_results": {"notes": ["It isn't an altermagnet, since a translation takes one spin's atoms to the other's, which makes the two spins' bands the same at every k-point. Of the orders that were searched, the best altermagnet lies 61 meV per Mn higher. That compares the best order of each sort on the structure and k-points of the search's rougher runs, and so leaves out what each gains by relaxing.", "The remaining notes are on the crystal's structure and ground state.", "The ground state's bands, in r²SCAN, touch or overlap only slightly, and that functional can close a real gap."]}}